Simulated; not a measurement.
{"formula": "TlMgAsI6", "space_group": "P312", "property": "Bader charges", "method": {"name": "r²SCAN+rVV10, with Bader's analysis of the density", "program": "our DFT code", "known_error": "In our tests on over 100 crystals, our DFT code's and VASP's mean charges of an element differed by 0.01 e in the median, and by about 0.3 e at most, in perchlorates, where our DFT code's match a calculation with all the electrons."}, "notes": ["A Bader charge is not an oxidation state: in a salt it's usually smaller, and in an alloy it also counts how the atoms share the space.", "Our own script averages the atoms' charges, and gives any maximum of the density on a bond between two like atoms of a non-metal or metalloid to those atoms.", "The values leave out spin–orbit coupling.", "The remaining notes are on the crystal's structure and ground state.", "Without spin–orbit coupling, the gap in r²SCAN+rVV10 of a halide of Tl or Pb is typically about 10% too narrow.", "With spin–orbit coupling a gap in r²SCAN+rVV10 is usually too narrow, so it needn't be nearer the real one than the gap without."], "structure": {"cell": {"a": 7.419, "c": 7.421}, "sites": [["Tl", "1a", 0, 0, 0], ["Mg", "1d", "1/3", "2/3", 0.5], ["As", "1f", "2/3", "1/3", 0.5], ["I", "6l", 0.3691, 0.0035, 0.7256]], "relaxed_in": "r²SCAN+rVV10", "starting_structure": "a calculated one from the Alexandria database"}, "values": {"mean_charges_e": {"Tl": 0.61, "Mg": 1.68, "As": 0.67, "I": -0.49}, "mean_basin_volumes_Å3": {"Tl": 32.7, "Mg": 6.5, "As": 18.5, "I": 48.6}}, "ground_state": {"method": "r²SCAN+rVV10", "program": "our DFT code", "energy_above_hull_meV_per_atom": 49, "magnetic_order": "none"}, "run_times": {"this_property": ["Our DFT code, r²SCAN+rVV10 single point with Bader charges (9 atoms, 5×5×5 k-mesh): 41 s on 4 vCPUs (Intel Xeon)."]}}